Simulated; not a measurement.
{"formula": "Rb2Al2SnSi", "space_group": "P4mm", "property": "optical response and colour of a metal", "method": {"name": "r²SCAN", "program": "dft", "known_error": "In our tests on 21 metals, its reflectance near 633 nm missed the measured one by 4 percentage points in the median, but by 19 to 28 in copper, TiN and AuAl₂, and in an earlier test by 38 in VN."}, "notes": ["The spectrum is that of independent particles, without local fields or spin–orbit coupling. The free electrons' damping isn't calculated, but taken as 0.1 eV. The transitions between bands are smeared by 0.1 eV, and their lifetimes, which would smooth peaks and dips, are left out.", "A reflectance is a flat surface's at normal incidence, and the colour is that of its mirror reflection in daylight. They and ε are means over polarisations. The film is free-standing and has that mean ε, and the sunlight is AM1.5G. The sphere is far smaller than the wavelength, and a value for a range is a mean over photon energy.", "The lowest plasmon is taken as the first energy at which ε₁ rises through zero with an ε₂ under 2, or under 5 if that zero is sharp. The strongest peak of energy loss can lie far higher. Over 8 eV ε₁ often grazes zero, so the plasmon can be many eV wide, and another zero could have counted. Its energy hasn't been tested against measurement."], "values": {"unscreened_plasma_energy_of_free_electrons_eV": 2.48, "least_unscreened_plasma_energy_over_polarisations_eV": 0.21, "polarisation_of_plasmon_and_onset": "across c", "lowest_plasmon_eV": 9.77, "interband_onset_eV": null, "reflectance_percent": {"450 nm": 49, "550 nm": 43, "633 nm": 38, "650 nm": 37}, "permittivity_at_633_nm": {"ε1": 15, "ε2": 7.1}, "interband_ε2": {"0.5 eV": 1.4, "0.75 eV": 2.9, "1 eV": 4.1, "1.25 eV": 5.6, "1.5 eV": 6.0, "2 eV": 7.5, "3 eV": 17, "5 eV": 6.6}, "colour_CIELAB": {"L*": 72, "a*": -6, "b*": -7, "C*": 9}, "sunlight_absorbed_by_an_opaque_piece_percent": 60, "daylight_through_a_10_nm_film_percent": 29, "width_of_hyperbolic_range_eV": 0.37, "absorption_of_a_small_sphere_in_water_um2_per_um3": {"400 to 700 nm": 9.0, "700 to 1350 nm": 4.0}, "mean_interband_ε2_from_800_to_2500_nm": 4.2}, "structure": {"cell": {"a": 4.456, "c": 8.925}, "sites": [["Rb", "1a", 0, 0, 0], ["Rb", "1b", 0.5, 0.5, 0.3041], ["Al", "2c", 0.5, 0, 0.6703], ["Sn", "1a", 0, 0, 0.48], ["Si", "1b", 0.5, 0.5, 0.8286]], "relaxed_in": "r²SCAN", "starting_structure": "a calculated one from the Open Quantum Materials Database"}, "ground_state": {"method": "r²SCAN", "program": "dft", "energy_above_hull_meV_per_atom": 46, "magnetic_order": "none"}, "notes_on_the_results": {"notes": ["The free electrons' plasma energy is 2.48 eV (3.0 across c and 0.2 along c). The plasmon is given for light polarised across c, where the crystal conducts best. That polarisation's ε₁ first rises through zero at 0.79 eV, but with an ε₂ of 6.6 that is too damped to count as a plasmon. The lowest zero that is sharp, or has little loss, is the plasmon at 9.77 eV.", "Up to 8 eV, the mean ε₂ of the transitions between bands has local peaks of 24 at 2.5 eV and 16 at 4.0 eV. For light polarised across c, the ε₂ of the transitions between bands is already over 1 at 0.3 eV, the lowest energy that is looked at, so no onset is given. A clear window, in which it stays under 1 just above the plasmon, is looked for only where the plasmon lies under 5 eV.", "Between 0.5 and 5 eV, a small sphere of it in water absorbs with its most prominent peak at 0.72 eV, where its cross-section for each volume is 8.2 μm² per μm³ and ε is −3.0 + 6.3i for the polarisation that absorbs most. By 5 eV that cross-section has risen further, to 75. The sphere's plasmon needs ε₁ near −3.5 and a small ε₂.", "From 0.3 eV, the lowest energy that is looked at, to 0.67 eV the crystal is hyperbolic: ε₁ is negative for one polarisation and positive for another, and in both larger in size than ε₂. The loss matters least at 0.43 eV, where ε is −42 + 13i across c and 10 + 0.25i along c. Its upper end is set by the negative ε₁, and just beyond it ε is −5.6 + 6.2i across c."]}, "run_times": {"this_property": ["r²SCAN single point with independent-particle optics (6 atoms, 384 k-points, 192-point k-mesh for the optics, 71 bands, k·p interpolation between the k-points): 49 s on 4 vCPUs (Intel Xeon)."]}}